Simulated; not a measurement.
{"formula": "ScMn2B2", "space_group": "I4/mmm", "property": "magnetic moments under pressure", "method": {"name": "r²SCAN, from cells of slightly less and more volume with the shape and atoms relaxed, at 0 K", "program": "dft", "known_error": "In our tests of r²SCAN on three strongly magnetic metals, the net moment's fall with pressure was within 12% of the measured one in two of them, but three times too small in YFe₂, and in 29 crystals whose d ln m/d ln V was 1 or more, another meta-GGA found no magnetic order in half, and typically differed by a factor of two in the rest."}, "notes": ["r²SCAN can give V, Cr or Mn moments that are too large, or that the real metal lacks, and may then make it far too soft. In one test, on ten metals in which a third or more of the atoms were of those elements and had at least 1 μB, three bulk moduli were 24 to 43% below the measured ones, and the rest within 18%.", "The remaining notes are on the crystal's structure and ground state.", "r²SCAN can give a metal moments that are too large, or that the real one lacks, and can choose the wrong order."], "values": {"log_moment_slope_with_log_volume": 2.03, "hydrostatic_bulk_modulus_GPa": 143}, "structure": {"cell": {"a": 3.448, "c": 9.24}, "sites": [["Sc", "2a", 0, 0, 0], ["Mn", "4d", 0, 0.5, 0.25], ["B", "4e", 0, 0, 0.4034]], "relaxed_in": "r²SCAN", "starting_structure": "a calculated one, made by putting other elements into a structure from the Materials Project or the Crystallography Open Database and relaxing it with the learned potential PET-OMat"}, "ground_state": {"method": "r²SCAN", "program": "dft", "energy_above_hull_meV_per_atom": 53, "magnetic_order": "antiferromagnetic"}, "notes_on_the_results": {"notes": ["With 2% less and more volume (steps of 0.02 in ln V), and the shape and atoms relaxed, in the same magnetic order, the pressure changes by +3.00 and −2.71 GPa, which is a bulk modulus of 143 GPa. Each 1% of volume changes a by 0.37% and c by 0.27%.", "The integral of the spin density's size, which is 1.15 μB per atom, changes by −4.11% when squeezed and by +4.02% when stretched, so d ln m/d ln V is 2.03."]}, "run_times": {"this_property": ["r²SCAN relaxation in a fixed cell, 5 runs (5 atoms, 1,600 k-points, spin-polarised): from 7 s to 18 s (both of those: 3 steps) on 16 vCPUs, summing to 52 s."]}}